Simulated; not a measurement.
{"material": "amorphous Ti₀.₇Hf₀.₃O₁.₄₅N₀.₃₆ on InGaSb₂", "family": "amorphous insulators on silicon, germanium and other cubic channels", "design": {"channel": "InGaSb2", "host": "Ti", "guest": "Hf", "share": 0.3, "nitrogen": 0.2}, "what": "one cell of amorphous Ti₀.₇Hf₀.₃O₁.₄₅N₀.₃₆", "formula": "Hf11Ti26N14O53", "method": "Quenched from the melt with the learned potential PET-MAD, which also gave the vibrations, and relaxed with its cell in r²SCAN (our DFT code). The gap with vibrations is from one snapshot, so its difference from the gap at rest is noisy. A gap is at Γ. It passes over one filled level for every 20 anions, and up to as many empty ones that are spread over fewer than ten atoms. Our DFT code is version 0.2.0, and VASP is version 6.6.1, in our patched build r10. PET-MAD gives forces in two ways, as the gradient of its energy and by a quicker direct prediction, which needn't agree with it. This cell was quenched with the gradient, and the glasses in the method's own check against measurements with the direct forces. The optical permittivity is from r²SCAN in VASP.", "check_against_measurements": {"summary": "This method failed its check, against internal photoemission from one group on 12 channels and photoemission from seven groups on silicon. Between channels, a change in the insulator's conduction edge over the channel's valence edge was 0.68 eV off (root mean square), where 0.5 was allowed and predicting no change gives 0.70. A change of insulator was 0.69 eV off for electrons, against 0.64, and 0.87 for holes, against 0.92. Without silica, both were about twice as far off as predicting no change. Against internal photoemission, the conduction edges of insulators other than silica lay 0.5 eV too low on silicon, on average, and 0.5 eV too high on germanium. Barriers for holes were 0.7 eV too high on average, and Al₂O₃'s and HfO₂'s on silicon 0.9 to 2.3 eV too high. Nine of the alloy channels weren't compared, SiGe among them. The channel's gap, which the barrier for electrons subtracts, is unchecked, as are the density, the permittivity and the bonds.", "properties": {}}, "caveats": ["By our own rule, a cell is partly crystallised if its cations' strongest Bragg peak is over half a perfect crystal's. Glassy ones have 0.15 to 0.4 of it, and some lie between.", "The hybrid's gaps of these glasses can miss those of real films by about 2 eV either way. Silica's is 9.9 eV against a measured 8.9 (Afanas'ev and Stesmans, 2000)."], "quench_ps": 13.8, "partly_crystallised": false, "density_g_cm3": 5.156, "optical_permittivity_zz": 5.249, "gap_ev": {"r2scan": 2.805, "hse06": 3.769, "dielectric_dependent_pbe0": 4.022, "dielectric_dependent_pbe0_with_vibrations": 3.875}, "cations": {"Hf": {"anions_around": 6.364, "median_bond_angstrom": 2.129}, "Ti": {"anions_around": 5.231, "median_bond_angstrom": 1.94}}, "largest_force_left_ev_angstrom": 0.049, "structure_from_learned_potential": {"lattice_angstrom": [[11.111, 0.0, 0.0], [0.0, 11.111, 0.0], [0.0, 0.0, 11.111]], "sites_fractional": [["O", 0.0078, 0.3213, 0.3737], ["O", 0.1742, 0.0111, 0.9386], ["O", 0.2878, 0.0201, 0.1927], ["O", 0.4301, 0.4896, 0.7921], ["N", 0.5007, 0.9617, 0.8138], ["O", 0.4326, 0.534, 0.3307], ["Ti", 0.7464, 0.7771, 0.4931], ["Ti", 0.1379, 0.2794, 0.2944], ["Ti", 0.7131, 0.5508, 0.6314], ["O", 0.2199, 0.024, 0.6112], ["Ti", 0.9417, 0.0069, 0.5227], ["O", 0.8733, 0.208, 0.7558], ["N", 0.8529, 0.2888, 0.9633], ["Ti", 0.882, 0.2059, 0.3592], ["Ti", 0.1366, 0.0098, 0.7532], ["O", 0.5643, 0.2612, 0.1589], ["Hf", 0.3102, 0.7065, 0.7325], ["O", 0.8082, 0.4181, 0.6123], ["O", 0.0481, 0.6778, 0.0896], ["O", 0.502, 0.6151, 0.0394], ["Hf", 0.672, 0.0563, 0.464], ["Hf", 0.5863, 0.9915, 0.9743], ["Ti", 0.649, 0.3146, 0.2953], ["O", 0.9599, 0.5722, 0.3068], ["N", 0.1709, 0.39, 0.8602], ["N", 0.0676, 0.961, 0.4017], ["Ti", 0.365, 0.4015, 0.4098], ["O", 0.8019, 0.2755, 0.2181], ["O", 0.9807, 0.8484, 0.9253], ["N", 0.7386, 0.6773, 0.3551], ["Hf", 0.8051, 0.4816, 0.9263], ["O", 0.956, 0.4546, 0.8285], ["O", 0.3762, 0.319, 0.9569], ["O", 0.2276, 0.6941, 0.2782], ["Ti", 0.213, 0.0277, 0.4515], ["N", 0.9292, 0.1699, 0.5339], ["Hf", 0.1182, 0.561, 0.2238], ["N", 0.0942, 0.9148, 0.1405], ["O", 0.2012, 0.6544, 0.8946], ["Hf", 0.8892, 0.7883, 0.766], ["N", 0.6048, 0.1759, 0.8756], ["O", 0.4738, 0.0941, 0.0648], ["O", 0.2591, 0.2348, 0.1508], ["Ti", 0.9712, 0.985, 0.2573], ["Ti", 0.531, 0.2784, 0.9938], ["Hf", 0.4186, 0.146, 0.2335], ["Hf", 0.1634, 0.823, 0.9689], ["O", 0.472, 0.2905, 0.3518], ["O", 0.6619, 0.8902, 0.3733], ["O", 0.023, 0.678, 0.7326], ["Ti", 0.1026, 0.5551, 0.8019], ["O", 0.3995, 0.2039, 0.7238], ["Ti", 0.228, 0.8652, 0.2289], ["Ti", 0.0223, 0.2843, 0.8522], ["N", 0.0806, 0.2294, 0.0005], ["N", 0.8458, 0.0376, 0.3621], ["O", 0.2681, 0.5134, 0.108], ["O", 0.3819, 0.7883, 0.5937], ["O", 0.1068, 0.169, 0.7632], ["O", 0.509, 0.0492, 0.3595], ["O", 0.6689, 0.4756, 0.2882], ["O", 0.3052, 0.7952, 0.0914], ["Ti", 0.2201, 0.3589, 0.0239], ["Hf", 0.3183, 0.3661, 0.7422], ["O", 0.3359, 0.3834, 0.5635], ["O", 0.0817, 0.3907, 0.1523], ["O", 0.2213, 0.5501, 0.686], ["Ti", 0.9377, 0.2982, 0.108], ["O", 0.8526, 0.874, 0.1776], ["Hf", 0.4744, 0.8582, 0.4453], ["Ti", 0.539, 0.5637, 0.8839], ["O", 0.2221, 0.8543, 0.792], ["O", 0.4758, 0.716, 0.8082], ["O", 0.4973, 0.7412, 0.2994], ["O", 0.2171, 0.4279, 0.3355], ["O", 0.8555, 0.6678, 0.9182], ["O", 0.2479, 0.1791, 0.3819], ["Ti", 0.9119, 0.7571, 0.051], ["O", 0.5427, 0.9702, 0.5829], ["N", 0.7204, 0.2388, 0.4284], ["Ti", 0.7756, 0.1634, 0.8826], ["O", 0.7695, 0.6773, 0.1285], ["Ti", 0.5826, 0.6003, 0.3996], ["O", 0.3065, 0.9046, 0.3895], ["O", 0.6054, 0.8672, 0.1051], ["O", 0.6675, 0.1519, 0.6348], ["O", 0.8656, 0.4708, 0.1007], ["O", 0.5924, 0.4936, 0.5221], ["Ti", 0.1531, 0.0908, 0.0887], ["Ti", 0.5249, 0.1057, 0.7258], ["Ti", 0.8129, 0.5614, 0.2422], ["Ti", 0.6997, 0.8108, 0.2217], ["O", 0.7681, 0.0221, 0.9597], ["Hf", 0.3906, 0.6415, 0.1709], ["O", 0.7931, 0.9327, 0.5614], ["O", 0.7067, 0.8314, 0.7739], ["N", 0.0176, 0.1484, 0.2114], ["O", 0.8251, 0.6842, 0.6129], ["O", 0.992, 0.9412, 0.6938], ["Ti", 0.5585, 0.8363, 0.7137], ["O", 0.6206, 0.4179, 0.9674], ["Ti", 0.8033, 0.2548, 0.6072], ["N", 0.5974, 0.7257, 0.54], ["N", 0.6831, 0.5556, 0.7929]]}, "structure_after_r2scan": {"lattice_angstrom": [[10.989, 0.152, -0.146], [0.152, 11.302, 0.189], [-0.146, 0.189, 11.032]], "sites_fractional": [["O", 0.0062, 0.3054, 0.3539], ["O", 0.1633, 0.0124, 0.9386], ["O", 0.2978, 0.0251, 0.1785], ["O", 0.4049, 0.521, 0.7893], ["N", 0.5017, 0.9815, 0.8223], ["O", 0.4454, 0.5204, 0.3005], ["Ti", 0.7499, 0.754, 0.4923], ["Ti", 0.1578, 0.295, 0.3013], ["Ti", 0.6873, 0.5473, 0.6307], ["O", 0.2357, 0.0296, 0.616], ["Ti", 0.9494, 0.0001, 0.5245], ["O", 0.8689, 0.2047, 0.7549], ["N", 0.8592, 0.2939, 0.9636], ["Ti", 0.8809, 0.1911, 0.3565], ["Ti", 0.1468, 0.02, 0.7569], ["O", 0.5357, 0.2928, 0.1671], ["Hf", 0.3027, 0.6989, 0.7399], ["O", 0.7694, 0.4045, 0.6051], ["O", 0.0504, 0.684, 0.0906], ["O", 0.5147, 0.6155, 0.0428], ["Hf", 0.6667, 0.0426, 0.461], ["Hf", 0.5938, 0.0031, 0.9857], ["Ti", 0.6537, 0.3121, 0.2913], ["O", 0.97, 0.5663, 0.3078], ["N", 0.158, 0.4033, 0.8632], ["N", 0.0738, 0.9649, 0.4094], ["Ti", 0.4024, 0.4123, 0.4352], ["O", 0.7938, 0.267, 0.2112], ["O", 0.9689, 0.8478, 0.9198], ["N", 0.7475, 0.6712, 0.3489], ["Hf", 0.802, 0.4808, 0.9215], ["O", 0.9416, 0.4549, 0.8076], ["O", 0.3709, 0.3333, 0.9518], ["O", 0.2369, 0.6967, 0.2744], ["Ti", 0.2236, 0.0228, 0.4551], ["N", 0.9271, 0.1626, 0.532], ["Hf", 0.1297, 0.5643, 0.2279], ["N", 0.1032, 0.9157, 0.1453], ["O", 0.1821, 0.6578, 0.8896], ["Hf", 0.8856, 0.8049, 0.7479], ["N", 0.6112, 0.1891, 0.8786], ["O", 0.4918, 0.1154, 0.072], ["O", 0.2582, 0.2435, 0.1577], ["Ti", 0.9747, 0.9781, 0.2559], ["Ti", 0.526, 0.2878, 0.9967], ["Hf", 0.4167, 0.1578, 0.2385], ["Hf", 0.1562, 0.8245, 0.9661], ["O", 0.4704, 0.2836, 0.3726], ["O", 0.6635, 0.8754, 0.3826], ["O", 0.0219, 0.7002, 0.7105], ["Ti", 0.0789, 0.5664, 0.7918], ["O", 0.4008, 0.2262, 0.7334], ["Ti", 0.2467, 0.8682, 0.2212], ["Ti", 0.0224, 0.2894, 0.847], ["N", 0.0861, 0.237, 0.0017], ["N", 0.8447, 0.024, 0.3669], ["O", 0.2669, 0.5204, 0.1028], ["O", 0.379, 0.7729, 0.5966], ["O", 0.1143, 0.1813, 0.7629], ["O", 0.5212, 0.0552, 0.3526], ["O", 0.69, 0.4677, 0.3022], ["O", 0.3094, 0.7976, 0.0813], ["Ti", 0.2143, 0.368, 0.0247], ["Hf", 0.3054, 0.3829, 0.7466], ["O", 0.318, 0.3825, 0.5678], ["O", 0.0848, 0.3972, 0.1529], ["O", 0.2012, 0.5532, 0.6832], ["Ti", 0.9473, 0.2954, 0.1122], ["O", 0.8618, 0.8658, 0.1777], ["Hf", 0.4764, 0.8306, 0.4556], ["Ti", 0.53, 0.5724, 0.8857], ["O", 0.2266, 0.8571, 0.7959], ["O", 0.4679, 0.7292, 0.8237], ["O", 0.4987, 0.7301, 0.2992], ["O", 0.2269, 0.4323, 0.3433], ["O", 0.8662, 0.654, 0.9086], ["O", 0.2528, 0.1671, 0.3769], ["Ti", 0.9063, 0.7466, 0.0397], ["O", 0.5537, 0.9388, 0.5798], ["N", 0.7193, 0.2252, 0.4257], ["Ti", 0.7829, 0.169, 0.8904], ["O", 0.7682, 0.6782, 0.1235], ["Ti", 0.5841, 0.5908, 0.3792], ["O", 0.319, 0.9059, 0.3848], ["O", 0.6061, 0.8742, 0.1127], ["O", 0.6616, 0.1358, 0.6306], ["O", 0.8626, 0.4691, 0.1002], ["O", 0.5451, 0.4794, 0.5073], ["Ti", 0.1507, 0.0909, 0.0919], ["Ti", 0.5286, 0.1296, 0.7402], ["Ti", 0.8229, 0.5566, 0.2399], ["Ti", 0.7126, 0.8094, 0.2233], ["O", 0.7735, 0.03, 0.9747], ["Hf", 0.3922, 0.6383, 0.1628], ["O", 0.8232, 0.8916, 0.5744], ["O", 0.7035, 0.8335, 0.7881], ["N", 0.0062, 0.1342, 0.1973], ["O", 0.8119, 0.6608, 0.6254], ["O", 0.0022, 0.9581, 0.7002], ["Ti", 0.5496, 0.8523, 0.7361], ["O", 0.617, 0.419, 0.9658], ["Ti", 0.7922, 0.2451, 0.5992], ["N", 0.6002, 0.6882, 0.5283], ["N", 0.6681, 0.5561, 0.7925]]}, "run_times": ["r²SCAN and HSE06 on the channel's crystal in our DFT code (8 atoms): 296 s on 16 vCPUs (Intel Xeon).", "melt and quench of the insulator on the channel with PET-MAD, 10 runs (268 atoms): 1,171 to 1,939 s each on 16 vCPUs (AMD EPYC).", "r²SCAN relaxation of the stack in our DFT code, 10 runs (268 atoms): 574 to 1,452 s each on 16 vCPUs (AMD EPYC, Intel Xeon).", "melt, quench and vibrations of the glass with PET-MAD, on its energy's gradient, 6 runs (104 atoms): 2,185 to 4,275 s each on 4 vCPUs (AMD EPYC, Intel Xeon).", "r²SCAN relaxation of the glass in our DFT code, 6 runs (104 atoms): 189 to 684 s each on 16 vCPUs (AMD EPYC).", "levels of the glass in our DFT code, once with HSE06 and twice with dielectric-dependent PBE0, 6 runs (104 atoms): 387 to 949 s each on 16 vCPUs (AMD EPYC, Intel Xeon)."]}